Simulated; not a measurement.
{"formula": "MgPdRh2O6", "space_group": "Cmmm", "property": "lattice thermal conductivity", "of": {"temperature_K": 300}, "method": {"name": "harmonic phonons by finite displacements in r²SCAN", "program": "Our DFT code for the forces and phonopy 4.13 for the interpolation, with our own scripts for the force constants and sums", "known_error": "In our tests of r²SCAN, 11 of 136 crystals with a measured structure had an imaginary mode, and in 7 crystals whose lowest mode was at 20i to 73i cm⁻¹, VASP's lay within 9 cm⁻¹ of it."}, "notes": ["The electrons are smeared by 0.15 eV, which weakens any anomaly that comes from the Fermi surface.", "The k-points can move a metal's low modes far: in our tests a denser mesh raised one by half in one metal, and made a large imaginary one real in another.", "The spectrum is that of this magnetic state, and weak moments that the real metal lacks could hide an instability.", "Wavevectors q are in the reciprocal axes of the conventional cell.", "The remaining notes are on the crystal's structure and ground state.", "Without a U, r²SCAN can turn an insulating oxide or halide with moments into a metal.", "r²SCAN can give a metal moments that are too large, or that the real one lacks, and can choose the wrong order."], "caution": "Some of these results are doubtful; see the notes after them.", "structure": {"cell": {"a": 7.107, "b": 9.916, "c": 3.11}, "sites": [["Mg", "2a", 0, 0, 0], ["Pd", "2b", 0.5, 0, 0], ["Rh", "4f", 0.25, 0.25, 0.5], ["O", "4j", 0, 0.1523, 0.5], ["O", "8p", 0.2018, 0.3683, 0]], "relaxed_in": "r²SCAN", "starting_structure": "a calculated one from the Open Quantum Materials Database"}, "values": {"conductivity_W_per_m_K": null}, "ground_state": {"method": "r²SCAN", "program": "our DFT code", "energy_above_hull_meV_per_atom": 60, "magnetic_order": "ferromagnetic"}, "notes_on_the_results": {"notes": ["No conductivity was calculated, since the Boltzmann equation needs every phonon to be real.", "The imaginary modes weren't calculated again with more k-points, although too few can make one where the bands are steep.", "There are imaginary modes at 9 of the 9 wavevectors that were calculated. The lowest calculated mode is 228i cm⁻¹ at q = (1, 0, 1/2). It has 100% of its kinetic energy on O. O moves furthest. So in r²SCAN the crystal would distort at 0 K, but that functional can invent such a mode in a magnetic metal. In our test it gave a stable ferromagnet (hcp Co) a mode of about 250i cm⁻¹ in two codes, where PBEsol has a real one at 266 cm⁻¹.", "The remaining notes are on the crystal's structure and ground state.", "The ground state leaves out spin–orbit coupling, which is strong on Rh, and can change or remove the moments, and with them the order and any gap."]}, "run_times": {"this_property": ["Our DFT code, r²SCAN single point, 67 runs (spin-polarised): from 27 s (10 atoms, 576 k-points) to 6.2 min (40 atoms, 144 k-points) on 16 vCPUs, summing to 2.2 h.", "phonopy, phonon spectrum and thermal properties from given force constants (10 atoms): 3 s on 4 vCPUs (AMD EPYC).", "phonopy, phonon density of states from given force constants (10 atoms): 3 s on 4 vCPUs (AMD EPYC).", "Together these used 35 vCPU-hours."]}}